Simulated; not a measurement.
{"formula": "Sr4As2O", "space_group": "I4/mmm", "property": "point defect", "of": {"defect": "F on O's site"}, "method": {"name": "HSE06 supercell at one k-point, with the atoms held where r²SCAN+rVV10 left them after a search in PBEsol, and corrected for its size", "program": "VASP 6.6.1, with our DFT code for the band gap and the permittivities, and pydefect 0.10.1 for the correction"}, "notes": ["Charges from +1 to −1 were calculated, in a supercell of 56 atoms whose images lie 9.7 Å apart. There, at one mean-value k-point, away from Γ, VASP relaxed eleven defect structures with PBEsol, and then, with r²SCAN+rVV10, the best at each charge that the defect held. A relaxation stops, often at its first step in the second functional, once it is predicted to gain under 4 meV more in the first or 8 meV in the second, and that gain is counted. One that runs out of steps may have up to 50 meV left. The size correction (after Kumagai and Oba) uses a static permittivity of 25 to 44 by axis.", "The remaining notes are on the crystal's structure and ground state.", "The gap in r²SCAN+rVV10 is typically 20 to 30% too narrow, by our tests."], "caution": "Some of these results are doubtful; see the notes after them.", "structure": {"cell": {"a": 4.827, "c": 16.284}, "sites": [["Sr", "4c", 0, 0.5, 0], ["Sr", "4e", 0, 0, 0.1731], ["As", "4e", 0, 0, 0.364], ["O", "2a", 0, 0, 0]], "relaxed_in": "r²SCAN+rVV10", "starting_structure": "a calculated one from the Materials Project"}, "values": {"stable_charges": null, "transition_levels": null}, "ground_state": {"method": "r²SCAN+rVV10", "program": "our DFT code", "energy_above_hull_meV_per_atom": 0, "magnetic_order": "none"}, "notes_on_the_results": {"notes": ["VASP then ran HSE06 on three of the defect's structures and on the perfect cell, with the atoms held. Those are the states that were stable in r²SCAN or might become so, and the hybrid hasn't tested any other charge. The valence-band top is the perfect cell's highest level, moved by r²SCAN's step from its k-point to the true top, and the gap of 1.8 eV is HSE06's by our DFT code.", "Its levels in HSE06 aren't settled, since not every run finished soundly.", "Counting from the valence-band top, the study from r²SCAN+rVV10's energies, in the same gap, has (+1/0) shallow, under 0.01 eV from the conduction-band bottom by a hydrogen-like model.", "These further numbers aren't settled. By HSE06's own states, at +1 and 0, the charge is +1 throughout the gap."], "on_the_method": {"known_error": "Twenty donors' levels were 0.13 eV from measured ones on average, but the eight deeper than 0.1 eV were 0.3 off and the worst 1.2."}}, "run_times": {"this_property": ["Our DFT code, r²SCAN single point, 2 runs (7 atoms): 6 s (75 k-points) and 7 s (243 k-points) on 4 vCPUs (AMD EPYC).", "Our DFT code, r²SCAN single point with band energies, 2 runs (7 atoms, 75 k-points): 6 s (bands at 6 k-points) and 13 s (bands at 39 k-points) on 4 vCPUs (AMD EPYC).", "Our DFT code, HSE06 single point with band energies (7 atoms, 75 k-points, bands at 1 k-point): 24 s on 16 vCPUs (AMD EPYC).", "Our DFT code, r²SCAN single point with band energies (7 atoms, 147 k-points, bands at 4 k-points): 8 s on 4 vCPUs (AMD EPYC).", "Our DFT code, r²SCAN DFPT Γ-point phonons, permittivity and Born charges with their ground state (7 atoms, 72 k-points, further k-points of its own for the field's response): 18 s on 16 vCPUs (AMD EPYC).", "Our DFT code, r²SCAN DFPT Γ-point phonons with their ground state (7 atoms, 392 k-points): 32 s on 16 vCPUs (AMD EPYC).", "pydefect, finite-size charge corrections, 13 runs: 2 to 5 s each on 4 vCPUs (AMD EPYC), summing to 38 s.", "Its runs, timed or not, include those on the perfect crystal, and the semilocal search for the defect's structures."]}}